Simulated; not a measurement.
{"series": "Ions by the loss of Cp from MCpCl(CO)2, in the gas", "what_changes": "the central atom, M", "about": "These values are gathered from the members' own records, and the series may have further members that aren't given here. A pair of members is compared in the methods that have both. The methods disagree on it if two put it in opposite orders, each by more than any stated margin, and it's otherwise too close to tell if one is within that margin. Signs are counted likewise. A percentage is null where the mean size is within the margin. Agreement between methods doesn't show that they're right.", "quantities": [{"quantity": "the threshold at 0 K of dissociative attachment, with the electron on what is lost, in eV", "methods_and_checks": ["A threshold is the least energy that an electron has to bring for the parts at rest, with no barrier or resonance calculated, and a negative one means that the step gives out energy. Single points in PySCF, in a triple-zeta basis with diffuse functions (quadruple zeta for CCSD(T)), on ωB97X-D3(BJ) structures, with a shared spin–orbit shift and, unless the value is vertical, zero-point energy. A member may never have been made. Each ion has the lowest form that any start reached. Other isomers weren't searched for, and may lie lower. Thresholds of attachment aren't checked against measurements."], "members": [{"member": "e⁻ + MoCpCl(CO)2 → MoCl(CO)2 + Cp⁻", "note": "The methods disagree on the spin of MoCl(CO)2: the doublet is lower in B2GP-PLYP-D3(BJ), by up to 0.02 eV. The relaxed MoCl(CO)2 is taken as the quartet in every method. The triplet of MoCpCl(CO)2 lies too close to its singlet to be sure of its spin.", "ωB97M-V": 2.19, "PBE0-D3(BJ)": 2.18, "r²SCAN-D4": 2.19, "B2GP-PLYP-D3(BJ)": 2.61}, {"member": "e⁻ + FeCpCl(CO)2 → FeCl(CO)2 + Cp⁻", "note": "The methods disagree on the spin of FeCl(CO)2: the doublet is lower in r²SCAN-D4 and B2GP-PLYP-D3(BJ), by up to 0.22 eV. The relaxed FeCl(CO)2 is taken as the quartet in every method. In the reference determinant of B2GP-PLYP-D3(BJ), FeCl(CO)2 is a mixture of spins (⟨S²⟩ is 4.12, against 3.75 for a pure quartet), which makes B2GP-PLYP-D3(BJ) less sure.", "ωB97M-V": 0.84, "PBE0-D3(BJ)": 0.74, "r²SCAN-D4": 1.38, "B2GP-PLYP-D3(BJ)": 1.49}, {"member": "e⁻ + RuCpCl(CO)2 → RuCl(CO)2 + Cp⁻", "ωB97M-V": 1.72, "PBE0-D3(BJ)": 1.59, "r²SCAN-D4": 1.54, "B2GP-PLYP-D3(BJ)": 1.93}], "agreement": {"margin": 0.05, "all methods": {"on_each_member's_sign": {"agree": 3, "disagree": 0}, "on_each_pair's_order": {"agree": 3, "disagree": 0}}, "PBE0-D3(BJ) against ωB97M-V": {"on_each_member's_sign": {"agree": 3, "disagree": 0}, "on_each_pair's_order": {"agree": 3, "disagree": 0}, "mean_difference": -0.08, "mean_absolute_difference_as_percent_of_the_mean_size": 5.1, "mean_absolute_difference_in_changes_between_members_as_percent_of_their_mean_size": 8.9}, "r²SCAN-D4 against ωB97M-V": {"on_each_member's_sign": {"agree": 3, "disagree": 0}, "on_each_pair's_order": {"agree": 3, "disagree": 0}, "mean_difference": 0.12, "mean_absolute_difference_as_percent_of_the_mean_size": 15.2, "mean_absolute_difference_in_changes_between_members_as_percent_of_their_mean_size": 53.3}, "B2GP-PLYP-D3(BJ) against ωB97M-V": {"on_each_member's_sign": {"agree": 3, "disagree": 0}, "on_each_pair's_order": {"agree": 3, "disagree": 0}, "mean_difference": 0.427, "mean_absolute_difference_as_percent_of_the_mean_size": 26.9, "mean_absolute_difference_in_changes_between_members_as_percent_of_their_mean_size": 32.6}}}, {"quantity": "the threshold at 0 K of dissociative ionisation, in eV", "methods_and_checks": ["A threshold is the least energy that an electron has to bring for the parts at rest, with no barrier or resonance calculated, and a negative one means that the step gives out energy. Single points in PySCF, in a triple-zeta basis with diffuse functions (quadruple zeta for CCSD(T)), on ωB97X-D3(BJ) structures, with a shared spin–orbit shift and, unless the value is vertical, zero-point energy. A member may never have been made. Each ion has the lowest form that any start reached. Other isomers weren't searched for, and may lie lower. The check that follows covers only the members that are marked as within it. On 16 measured thresholds of dissociative ionisation (of halomethanes, three hydrides and three carbonyls), ωB97M-V is off by a mean of 0.25 eV (2.1%), which passes the limit of 3% that was set beforehand, as do its trends."], "members": [{"member": "e⁻ + MoCpCl(CO)2 → MoCl(CO)2⁺ + Cp + 2 e⁻", "note": "The triplet of MoCpCl(CO)2 lies too close to its singlet to be sure of its spin. The quintet of MoCl(CO)2⁺ lies too close to its triplet to be sure of its spin.", "ωB97M-V": 11.77, "PBE0-D3(BJ)": 11.83, "r²SCAN-D4": 11.79, "B2GP-PLYP-D3(BJ)": 12.32}, {"member": "e⁻ + FeCpCl(CO)2 → FeCl(CO)2⁺ + Cp + 2 e⁻", "ωB97M-V": 10.32, "PBE0-D3(BJ)": 10.35, "r²SCAN-D4": 11.33, "B2GP-PLYP-D3(BJ)": 11.02}], "agreement": {"margin": 0.05, "all methods": {"on_each_member's_sign": {"agree": 2, "disagree": 0}, "on_each_pair's_order": {"agree": 1, "disagree": 0}}, "PBE0-D3(BJ) against ωB97M-V": {"on_each_member's_sign": {"agree": 2, "disagree": 0}, "on_each_pair's_order": {"agree": 1, "disagree": 0}, "mean_difference": 0.045, "mean_absolute_difference_as_percent_of_the_mean_size": 0.4, "mean_absolute_difference_in_changes_between_members_as_percent_of_their_mean_size": 2.1}, "r²SCAN-D4 against ωB97M-V": {"on_each_member's_sign": {"agree": 2, "disagree": 0}, "on_each_pair's_order": {"agree": 1, "disagree": 0}, "mean_difference": 0.515, "mean_absolute_difference_as_percent_of_the_mean_size": 4.7, "mean_absolute_difference_in_changes_between_members_as_percent_of_their_mean_size": 68.3}, "B2GP-PLYP-D3(BJ) against ωB97M-V": {"on_each_member's_sign": {"agree": 2, "disagree": 0}, "on_each_pair's_order": {"agree": 1, "disagree": 0}, "mean_difference": 0.625, "mean_absolute_difference_as_percent_of_the_mean_size": 5.7, "mean_absolute_difference_in_changes_between_members_as_percent_of_their_mean_size": 10.3}}}, {"quantity": "the threshold at 0 K of dissociative attachment, with the electron on what remains, in eV", "methods_and_checks": ["A threshold is the least energy that an electron has to bring for the parts at rest, with no barrier or resonance calculated, and a negative one means that the step gives out energy. Single points in PySCF, in a triple-zeta basis with diffuse functions (quadruple zeta for CCSD(T)), on ωB97X-D3(BJ) structures, with a shared spin–orbit shift and, unless the value is vertical, zero-point energy. A member may never have been made. Each ion has the lowest form that any start reached. Other isomers weren't searched for, and may lie lower. Thresholds of attachment aren't checked against measurements."], "members": [{"member": "e⁻ + MoCpCl(CO)2 → MoCl(CO)2⁻ + Cp", "note": "The triplet of MoCpCl(CO)2 lies too close to its singlet to be sure of its spin.", "ωB97M-V": 1.7, "PBE0-D3(BJ)": 1.46, "r²SCAN-D4": 1.34, "B2GP-PLYP-D3(BJ)": 1.75}, {"member": "e⁻ + FeCpCl(CO)2 → FeCl(CO)2⁻ + Cp", "note": "In ωB97M-V, FeCl(CO)2⁻ is a mixture of spins (⟨S²⟩ is 2.47, against 2.00 for a pure triplet), and no energy is corrected for that.", "ωB97M-V": 0.81, "PBE0-D3(BJ)": 0.42, "r²SCAN-D4": 0.54, "B2GP-PLYP-D3(BJ)": 1.41}], "agreement": {"margin": 0.05, "all methods": {"on_each_member's_sign": {"agree": 2, "disagree": 0}, "on_each_pair's_order": {"agree": 1, "disagree": 0}}, "PBE0-D3(BJ) against ωB97M-V": {"on_each_member's_sign": {"agree": 2, "disagree": 0}, "on_each_pair's_order": {"agree": 1, "disagree": 0}, "mean_difference": -0.315, "mean_absolute_difference_as_percent_of_the_mean_size": 25.1, "mean_absolute_difference_in_changes_between_members_as_percent_of_their_mean_size": 16.9}, "r²SCAN-D4 against ωB97M-V": {"on_each_member's_sign": {"agree": 2, "disagree": 0}, "on_each_pair's_order": {"agree": 1, "disagree": 0}, "mean_difference": -0.315, "mean_absolute_difference_as_percent_of_the_mean_size": 25.1, "mean_absolute_difference_in_changes_between_members_as_percent_of_their_mean_size": 10.1}, "B2GP-PLYP-D3(BJ) against ωB97M-V": {"on_each_member's_sign": {"agree": 2, "disagree": 0}, "on_each_pair's_order": {"agree": 1, "disagree": 0}, "mean_difference": 0.325, "mean_absolute_difference_as_percent_of_the_mean_size": 25.9, "mean_absolute_difference_in_changes_between_members_as_percent_of_their_mean_size": 61.8}}}]}